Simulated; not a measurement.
{"material": "amorphous Al₀.₆Hf₀.₄O₁.₂₄N₀.₃₁ on SiGe₃", "family": "amorphous insulators on silicon, germanium and other cubic channels", "design": {"channel": "SiGe3", "host": "Al", "guest": "Hf", "share": 0.4, "nitrogen": 0.2}, "what": "one periodic stack of amorphous Al₀.₆Hf₀.₄O₁.₂₄N₀.₃₁ and SiGe₃(001), with two interfaces", "formula": "Al33Hf22Ge64N21O78Si24", "method": "A stack is periodic, with two abrupt interfaces on SiGe₃(001), and has no native oxide, interlayer, hydrogen or fixed charge. The insulator has just enough extra anions to take the electrons of the faces' cut bonds. The channel is an unstrained, ordered cell of eight atoms, and not a random alloy. The insulator was melted and quenched between the faces by the learned potential PET-MAD, with every mass set to 25 u, under restraints that keep the channel whole, its back bonds free of anions, the anions apart and the film unpolarised. Then r²SCAN relaxed it for up to about eight steps at one k-point, with the channel's inner planes held, and lined up the two sides by the potentials at their atoms. The insulator's edges are medians over 6 cells of the glass alone, which PET-MAD quenched and r²SCAN relaxed. They are from PBE0 with 1/ε∞ of exact exchange, in one snapshot of PET-MAD's zero-point and 300 K vibrations. The channel's edges are HSE06's at r²SCAN's lattice, with the valence edge raised as spin–orbit coupling raises r²SCAN's. The code is our DFT code, but for the channel's lattice and spin–orbit shift and the glass's ε∞, which are VASP's.", "check_against_measurements": {"summary": "This method failed its check, against internal photoemission from one group on 12 channels and photoemission from seven groups on silicon. Between channels, a change in the insulator's conduction edge over the channel's valence edge was 0.68 eV off (root mean square), where 0.5 was allowed and predicting no change gives 0.70. A change of insulator was 0.69 eV off for electrons, against 0.64, and 0.87 for holes, against 0.92. Without silica, both were about twice as far off as predicting no change. Against internal photoemission, the conduction edges of insulators other than silica lay 0.5 eV too low on silicon, on average, and 0.5 eV too high on germanium. Barriers for holes were 0.7 eV too high on average, and Al₂O₃'s and HfO₂'s on silicon 0.9 to 2.3 eV too high. Nine of the alloy channels weren't compared, SiGe among them. The channel's gap, which the barrier for electrons subtracts, is unchecked, as are the density, the permittivity and the bonds.", "properties": {}}, "caveats": ["The potential feels no long-range field, and it sets where the ions near the interface end up, and so the interface's dipole. Melting eight pairs again in r²SCAN moved their mean barriers by up to 0.7 eV, and the standard errors leave that out.", "A stack has a gap if r²SCAN gives it over 0.3 eV at its one k-point. The others are averaged in, and the mean is unsound if they are the majority.", "By our own rule, a cell is partly crystallised if its cations' strongest Bragg peak is over half a perfect crystal's. Glassy ones have 0.15 to 0.4 of it, and some lie between.", "The hybrid's gaps of these glasses can miss those of real films by about 2 eV either way. Silica's is 9.9 eV against a measured 8.9 (Afanas'ev and Stesmans, 2000)."], "this_stack": {"electron_barrier_ev": 2.017, "hole_barrier_ev": 2.665, "r2scan_gap_at_one_k_point_ev": 0.748}, "mean_of_all_stacks": {"electron_barrier_ev": 2.036, "hole_barrier_ev": 2.65, "percent_with_a_gap": 90.0}, "partly_crystallised": false, "strongest_bragg_peak_of_the_cations": 0.175, "mean_atom_of_the_channel_faces": {"bonds_to_insulator_anions": 1.938, "bonds_to_insulator_cations": 0.188, "bonds_along_the_face": 0.0, "share_with_under_four_bonds": 0.062}, "largest_force_left_ev_angstrom": 0.074, "quench_ps": 13.8, "structure_from_learned_potential": {"lattice_angstrom": [[11.229, 0.0, 0.0], [0.0, 11.229, 0.0], [0.0, 0.0, 31.369]], "sites_fractional": [["Ge", 0.9985, 0.9767, 0.4456], ["Ge", 0.2665, 0.2891, 0.4536], ["Ge", 0.9942, 0.5154, 0.4431], ["Ge", 0.2987, 0.7819, 0.4416], ["Ge", 0.5136, 0.0097, 0.4481], ["Ge", 0.7253, 0.2007, 0.4561], ["Ge", 0.4914, 0.4818, 0.4535], ["Ge", 0.7677, 0.7756, 0.4387], ["Ge", 0.3706, 0.1314, 0.4075], ["Ge", 0.3946, 0.6206, 0.4004], ["Ge", 0.8736, 0.1218, 0.404], ["Ge", 0.8709, 0.6299, 0.396], ["Si", 0.1333, 0.3902, 0.404], ["Si", 0.1456, 0.8836, 0.401], ["Si", 0.6342, 0.368, 0.4105], ["Si", 0.6268, 0.8886, 0.3985], ["Si", 0.2567, 0.0094, 0.3581], ["Si", 0.2543, 0.5065, 0.3582], ["Si", 0.7542, 0.0037, 0.3565], ["Si", 0.7456, 0.4914, 0.36], ["Ge", 0.0041, 0.2559, 0.3616], ["Ge", 0.01, 0.7572, 0.3579], ["Ge", 0.5038, 0.2551, 0.3619], ["Ge", 0.5084, 0.7547, 0.3566], ["Ge", 0.1264, 0.1236, 0.3132], ["Ge", 0.3736, 0.3764, 0.3132], ["Ge", 0.1264, 0.6236, 0.3132], ["Ge", 0.3736, 0.8764, 0.3132], ["Ge", 0.6264, 0.1236, 0.3132], ["Ge", 0.8736, 0.3764, 0.3132], ["Ge", 0.6264, 0.6236, 0.3132], ["Ge", 0.8736, 0.8764, 0.3132], ["Ge", 0.0014, 0.9986, 0.2675], ["Ge", 0.2486, 0.2514, 0.2675], ["Ge", 0.0014, 0.4986, 0.2675], ["Ge", 0.2486, 0.7514, 0.2675], ["Ge", 0.5014, 0.9986, 0.2675], ["Ge", 0.7486, 0.2514, 0.2675], ["Ge", 0.5014, 0.4986, 0.2675], ["Ge", 0.7486, 0.7514, 0.2675], ["Ge", 0.3736, 0.1236, 0.2227], ["Ge", 0.3736, 0.6236, 0.2227], ["Ge", 0.8736, 0.1236, 0.2227], ["Ge", 0.8736, 0.6236, 0.2227], ["Si", 0.1264, 0.3764, 0.2227], ["Si", 0.1264, 0.8764, 0.2227], ["Si", 0.6264, 0.3764, 0.2227], ["Si", 0.6264, 0.8764, 0.2227], ["Si", 0.2486, 0.9986, 0.179], ["Si", 0.2486, 0.4986, 0.179], ["Si", 0.7486, 0.9986, 0.179], ["Si", 0.7486, 0.4986, 0.179], ["Ge", 0.0014, 0.2514, 0.179], ["Ge", 0.0014, 0.7514, 0.179], ["Ge", 0.5014, 0.2514, 0.179], ["Ge", 0.5014, 0.7514, 0.179], ["Ge", 0.1264, 0.1236, 0.1342], ["Ge", 0.3736, 0.3764, 0.1342], ["Ge", 0.1264, 0.6236, 0.1342], ["Ge", 0.3736, 0.8764, 0.1342], ["Ge", 0.6264, 0.1236, 0.1342], ["Ge", 0.8736, 0.3764, 0.1342], ["Ge", 0.6264, 0.6236, 0.1342], ["Ge", 0.8736, 0.8764, 0.1342], ["Ge", 0.9966, 0.0028, 0.089], ["Ge", 0.2491, 0.2554, 0.0846], ["Ge", 0.0055, 0.4923, 0.0866], ["Ge", 0.2552, 0.7471, 0.087], ["Ge", 0.4983, 0.9987, 0.0877], ["Ge", 0.749, 0.2533, 0.0866], ["Ge", 0.4987, 0.4963, 0.0854], ["Ge", 0.7493, 0.7534, 0.089], ["Ge", 0.3683, 0.1169, 0.0406], ["Ge", 0.3747, 0.6207, 0.0378], ["Ge", 0.8731, 0.1244, 0.0419], ["Ge", 0.8654, 0.6149, 0.0458], ["Si", 0.1266, 0.3776, 0.0356], ["Si", 0.1298, 0.8847, 0.048], ["Si", 0.6289, 0.3768, 0.0396], ["Si", 0.6291, 0.8795, 0.0446], ["Si", 0.2194, 0.0152, 0.9974], ["Si", 0.226, 0.5255, 0.9906], ["Si", 0.7447, 0.0026, 0.9986], ["Si", 0.731, 0.5215, 0.9959], ["Ge", 0.0122, 0.2259, 0.9928], ["Ge", 0.0256, 0.7276, 0.0154], ["Ge", 0.5272, 0.214, 0.9976], ["Ge", 0.5291, 0.7387, 0.9984], ["Hf", 0.1166, 0.7173, 0.9215], ["Al", 0.9813, 0.8447, 0.6972], ["O", 0.1013, 0.945, 0.7051], ["O", 0.2484, 0.157, 0.7171], ["N", 0.645, 0.6325, 0.9788], ["O", 0.5616, 0.5612, 0.894], ["N", 0.3302, 0.8972, 0.7246], ["Al", 0.8477, 0.3623, 0.9191], ["O", 0.65, 0.1973, 0.5786], ["O", 0.8866, 0.4239, 0.4682], ["O", 0.7689, 0.1335, 0.7513], ["O", 0.4939, 0.8291, 0.6476], ["Al", 0.7396, 0.5977, 0.5998], ["O", 0.8091, 0.4599, 0.9596], ["O", 0.8293, 0.2048, 0.4987], ["Al", 0.3359, 0.8084, 0.8426], ["Al", 0.48, 0.9077, 0.7536], ["N", 0.3932, 0.9458, 0.8717], ["O", 0.4894, 0.2236, 0.9428], ["Hf", 0.1103, 0.9328, 0.566], ["Al", 0.3901, 0.648, 0.5182], ["Al", 0.8982, 0.4863, 0.5192], ["O", 0.9376, 0.6961, 0.9125], ["O", 0.5356, 0.9606, 0.5576], ["O", 0.3141, 0.607, 0.7288], ["Al", 0.276, 0.1398, 0.5848], ["Al", 0.6598, 0.6389, 0.5203], ["O", 0.1539, 0.2483, 0.5972], ["O", 0.6493, 0.2949, 0.8085], ["O", 0.1362, 0.5926, 0.8757], ["O", 0.3458, 0.1315, 0.636], ["Al", 0.0656, 0.0403, 0.9232], ["Al", 0.8246, 0.9504, 0.6021], ["Al", 0.8946, 0.087, 0.5247], ["N", 0.2039, 0.0352, 0.8049], ["Hf", 0.6721, 0.8333, 0.682], ["O", 0.4162, 0.9024, 0.4766], ["O", 0.1934, 0.2912, 0.5103], ["Hf", 0.1631, 0.9018, 0.7661], ["O", 0.2926, 0.387, 0.6606], ["Al", 0.6316, 0.1204, 0.7208], ["O", 0.9412, 0.027, 0.8847], ["Hf", 0.8637, 0.6242, 0.8581], ["O", 0.9427, 0.2552, 0.9423], ["N", 0.4704, 0.7973, 0.8085], ["Al", 0.7942, 0.2574, 0.7867], ["O", 0.5325, 0.2257, 0.7404], ["Hf", 0.3879, 0.7389, 0.6906], ["N", 0.2829, 0.5388, 0.5485], ["O", 0.5811, 0.9748, 0.7133], ["N", 0.92, 0.2244, 0.823], ["O", 0.5055, 0.5348, 0.7971], ["O", 0.0075, 0.7592, 0.7475], ["O", 0.8148, 0.9262, 0.9627], ["Hf", 0.2975, 0.6601, 0.5987], ["Al", 0.5547, 0.8259, 0.593], ["O", 0.8859, 0.0549, 0.6388], ["O", 0.8773, 0.3786, 0.7601], ["N", 0.2589, 0.7036, 0.4872], ["Hf", 0.6093, 0.6834, 0.7867], ["Hf", 0.5864, 0.4445, 0.8503], ["O", 0.2842, 0.7578, 0.8953], ["O", 0.0099, 0.9923, 0.5037], ["N", 0.5245, 0.5833, 0.4965], ["Al", 0.5196, 0.197, 0.7987], ["O", 0.9049, 0.4474, 0.8753], ["O", 0.7309, 0.7449, 0.4905], ["N", 0.5053, 0.7945, 0.9442], ["O", 0.6637, 0.4674, 0.6202], ["O", 0.9924, 0.1464, 0.5622], ["O", 0.6887, 0.8565, 0.8016], ["O", 0.3608, 0.2168, 0.8034], ["Hf", 0.2535, 0.0244, 0.6798], ["O", 0.2857, 0.9398, 0.9605], ["O", 0.9952, 0.408, 0.5537], ["Al", 0.2636, 0.2536, 0.7605], ["Al", 0.3655, 0.5165, 0.7713], ["Al", 0.3823, 0.2891, 0.6321], ["O", 0.2365, 0.7074, 0.6587], ["Hf", 0.1973, 0.5226, 0.6793], ["O", 0.6903, 0.665, 0.656], ["O", 0.7827, 0.0103, 0.5519], ["N", 0.9949, 0.5656, 0.806], ["N", 0.4085, 0.7646, 0.562], ["Al", 0.3935, 0.9147, 0.5353], ["O", 0.8985, 0.596, 0.6008], ["O", 0.9865, 0.9692, 0.7855], ["O", 0.1573, 0.1046, 0.8837], ["N", 0.1103, 0.1018, 0.9751], ["O", 0.6931, 0.8931, 0.6222], ["O", 0.52, 0.1404, 0.8566], ["O", 0.7272, 0.7424, 0.891], ["Al", 0.6373, 0.0761, 0.543], ["Hf", 0.7021, 0.2873, 0.6271], ["N", 0.1298, 0.6443, 0.9812], ["N", 0.6143, 0.0979, 0.4828], ["O", 0.4248, 0.383, 0.863], ["Hf", 0.5657, 0.9447, 0.8422], ["O", 0.9855, 0.7284, 0.6636], ["O", 0.203, 0.7709, 0.8112], ["O", 0.4356, 0.6006, 0.6426], ["Al", 0.3756, 0.8663, 0.924], ["O", 0.7156, 0.1641, 0.6758], ["Al", 0.6115, 0.6822, 0.923], ["O", 0.2645, 0.5295, 0.8142], ["O", 0.9756, 0.1923, 0.6992], ["O", 0.6458, 0.7031, 0.5727], ["Al", 0.0045, 0.7151, 0.6094], ["O", 0.6916, 0.9946, 0.8865], ["O", 0.0217, 0.5849, 0.498], ["O", 0.7148, 0.5731, 0.8267], ["O", 0.3684, 0.2823, 0.5745], ["O", 0.7635, 0.5334, 0.5404], ["O", 0.1381, 0.0199, 0.6239], ["N", 0.0467, 0.4751, 0.7097], ["O", 0.5625, 0.4897, 0.7105], ["O", 0.5198, 0.0342, 0.7884], ["N", 0.1365, 0.7451, 0.5714], ["O", 0.1554, 0.3408, 0.8619], ["Al", 0.1528, 0.6401, 0.5241], ["Hf", 0.6251, 0.1596, 0.9082], ["Hf", 0.0136, 0.3771, 0.8266], ["Al", 0.579, 0.5485, 0.6598], ["O", 0.7078, 0.3105, 0.8966], ["O", 0.7817, 0.6856, 0.7532], ["Hf", 0.0265, 0.0837, 0.8321], ["Hf", 0.856, 0.8694, 0.9038], ["O", 0.9436, 0.858, 0.5906], ["O", 0.9014, 0.7946, 0.8378], ["O", 0.9024, 0.8544, 0.4453], ["Hf", 0.0044, 0.1847, 0.6316], ["Al", 0.8488, 0.0855, 0.6985], ["Hf", 0.2733, 0.4563, 0.8794], ["Al", 0.0776, 0.2762, 0.5484], ["Hf", 0.31, 0.099, 0.851], ["O", 0.3557, 0.3782, 0.7441], ["O", 0.1156, 0.3042, 0.7715], ["Hf", 0.9367, 0.5823, 0.7456], ["O", 0.269, 0.4785, 0.9439], ["O", 0.5209, 0.3061, 0.6573], ["N", 0.8336, 0.9154, 0.7093], ["Hf", 0.8522, 0.8494, 0.7768], ["N", 0.2682, 0.0108, 0.5493], ["O", 0.1118, 0.5327, 0.6225], ["O", 0.0535, 0.8826, 0.9268], ["Al", 0.4883, 0.3549, 0.7114], ["Al", 0.9764, 0.4581, 0.6092], ["N", 0.3837, 0.378, 0.4781], ["Al", 0.1418, 0.6269, 0.8203], ["O", 0.5478, 0.7564, 0.7286], ["Al", 0.0057, 0.3259, 0.7297], ["Al", 0.3207, 0.3839, 0.5337], ["N", 0.8921, 0.3248, 0.6261], ["O", 0.6552, 0.1039, 0.9751]]}, "structure_after_r2scan": {"lattice_angstrom": [[11.229, 0.0, 0.0], [0.0, 11.229, 0.0], [0.0, 0.0, 31.369]], "sites_fractional": [["Ge", 0.9869, 0.9707, 0.4449], ["Ge", 0.2589, 0.2879, 0.453], ["Ge", 0.9852, 0.5115, 0.4426], ["Ge", 0.292, 0.7809, 0.4426], ["Ge", 0.5054, 0.0071, 0.4474], ["Ge", 0.7159, 0.1988, 0.4556], ["Ge", 0.4836, 0.4806, 0.4542], ["Ge", 0.7616, 0.7727, 0.4392], ["Ge", 0.3638, 0.1301, 0.4076], ["Ge", 0.3893, 0.6214, 0.4013], ["Ge", 0.8653, 0.1192, 0.4044], ["Ge", 0.8659, 0.6293, 0.396], ["Si", 0.127, 0.3886, 0.4041], ["Si", 0.1407, 0.8836, 0.4019], ["Si", 0.6282, 0.3682, 0.4121], ["Si", 0.6232, 0.8869, 0.3992], ["Si", 0.2531, 0.0068, 0.3579], ["Si", 0.2516, 0.5054, 0.3582], ["Si", 0.751, 0.0002, 0.3562], ["Si", 0.7431, 0.4892, 0.3596], ["Ge", 0.0001, 0.2523, 0.3612], ["Ge", 0.0075, 0.7558, 0.3581], ["Ge", 0.5011, 0.2542, 0.3623], ["Ge", 0.5063, 0.7525, 0.3567], ["Ge", 0.1264, 0.1236, 0.3132], ["Ge", 0.3736, 0.3764, 0.3132], ["Ge", 0.1264, 0.6236, 0.3132], ["Ge", 0.3736, 0.8764, 0.3132], ["Ge", 0.6264, 0.1236, 0.3132], ["Ge", 0.8736, 0.3764, 0.3132], ["Ge", 0.6264, 0.6236, 0.3132], ["Ge", 0.8736, 0.8764, 0.3132], ["Ge", 0.0014, 0.9986, 0.2675], ["Ge", 0.2486, 0.2514, 0.2675], ["Ge", 0.0014, 0.4986, 0.2675], ["Ge", 0.2486, 0.7514, 0.2675], ["Ge", 0.5014, 0.9986, 0.2675], ["Ge", 0.7486, 0.2514, 0.2675], ["Ge", 0.5014, 0.4986, 0.2675], ["Ge", 0.7486, 0.7514, 0.2675], ["Ge", 0.3736, 0.1236, 0.2227], ["Ge", 0.3736, 0.6236, 0.2227], ["Ge", 0.8736, 0.1236, 0.2227], ["Ge", 0.8736, 0.6236, 0.2227], ["Si", 0.1264, 0.3764, 0.2227], ["Si", 0.1264, 0.8764, 0.2227], ["Si", 0.6264, 0.3764, 0.2227], ["Si", 0.6264, 0.8764, 0.2227], ["Si", 0.2486, 0.9986, 0.179], ["Si", 0.2486, 0.4986, 0.179], ["Si", 0.7486, 0.9986, 0.179], ["Si", 0.7486, 0.4986, 0.179], ["Ge", 0.0014, 0.2514, 0.179], ["Ge", 0.0014, 0.7514, 0.179], ["Ge", 0.5014, 0.2514, 0.179], ["Ge", 0.5014, 0.7514, 0.179], ["Ge", 0.1264, 0.1236, 0.1342], ["Ge", 0.3736, 0.3764, 0.1342], ["Ge", 0.1264, 0.6236, 0.1342], ["Ge", 0.3736, 0.8764, 0.1342], ["Ge", 0.6264, 0.1236, 0.1342], ["Ge", 0.8736, 0.3764, 0.1342], ["Ge", 0.6264, 0.6236, 0.1342], ["Ge", 0.8736, 0.8764, 0.1342], ["Ge", 0.997, 0.002, 0.0898], ["Ge", 0.2489, 0.2547, 0.0854], ["Ge", 0.0055, 0.4926, 0.087], ["Ge", 0.2555, 0.7444, 0.0878], ["Ge", 0.4978, 0.9985, 0.0883], ["Ge", 0.7495, 0.2509, 0.0872], ["Ge", 0.4979, 0.4952, 0.0858], ["Ge", 0.7486, 0.7529, 0.0895], ["Ge", 0.3657, 0.1149, 0.041], ["Ge", 0.3716, 0.6171, 0.0376], ["Ge", 0.871, 0.1204, 0.0422], ["Ge", 0.8611, 0.6128, 0.0459], ["Si", 0.1243, 0.3744, 0.0361], ["Si", 0.1303, 0.8834, 0.0489], ["Si", 0.6272, 0.3728, 0.0404], ["Si", 0.6244, 0.8756, 0.0452], ["Si", 0.2179, 0.0113, 0.998], ["Si", 0.2208, 0.5218, 0.9915], ["Si", 0.7389, 0.9994, 0.0004], ["Si", 0.727, 0.5163, 0.9969], ["Ge", 0.0103, 0.222, 0.9939], ["Ge", 0.0261, 0.7228, 0.019], ["Ge", 0.5228, 0.213, 0.9981], ["Ge", 0.5249, 0.7351, 0.9996], ["Hf", 0.1088, 0.7122, 0.9229], ["Al", 0.9715, 0.8434, 0.6973], ["O", 0.0907, 0.9445, 0.7056], ["O", 0.2399, 0.1518, 0.7188], ["N", 0.6415, 0.6291, 0.9811], ["O", 0.5692, 0.5457, 0.8972], ["N", 0.3195, 0.8927, 0.7255], ["Al", 0.8409, 0.3554, 0.9202], ["O", 0.64, 0.1937, 0.5776], ["O", 0.8769, 0.4218, 0.4681], ["O", 0.7536, 0.1337, 0.7509], ["O", 0.483, 0.8231, 0.6481], ["Al", 0.7333, 0.5922, 0.6005], ["O", 0.8026, 0.4555, 0.9599], ["O", 0.8209, 0.2036, 0.4979], ["Al", 0.3271, 0.8045, 0.8429], ["Al", 0.4712, 0.9053, 0.7536], ["N", 0.3876, 0.9394, 0.8725], ["O", 0.4832, 0.2187, 0.9437], ["Hf", 0.0988, 0.9287, 0.5633], ["Al", 0.3806, 0.6431, 0.5193], ["Al", 0.8918, 0.482, 0.5192], ["O", 0.9298, 0.6929, 0.9142], ["O", 0.5252, 0.9548, 0.5573], ["O", 0.3075, 0.6035, 0.7307], ["Al", 0.2552, 0.1248, 0.5881], ["Al", 0.6517, 0.6344, 0.5213], ["O", 0.1426, 0.2444, 0.5983], ["O", 0.6368, 0.2908, 0.8084], ["O", 0.1234, 0.5875, 0.8769], ["O", 0.3382, 0.1234, 0.6366], ["Al", 0.0607, 0.0343, 0.9245], ["Al", 0.8117, 0.9508, 0.6015], ["Al", 0.8842, 0.0856, 0.5241], ["N", 0.1963, 0.0269, 0.8068], ["Hf", 0.6616, 0.8303, 0.6822], ["O", 0.4074, 0.8977, 0.4758], ["O", 0.1831, 0.287, 0.5095], ["Hf", 0.1522, 0.8974, 0.7669], ["O", 0.3125, 0.3713, 0.6677], ["Al", 0.6166, 0.1219, 0.7192], ["O", 0.9366, 0.0212, 0.886], ["Hf", 0.8538, 0.6204, 0.86], ["O", 0.9397, 0.2517, 0.9436], ["N", 0.4622, 0.7955, 0.8088], ["Al", 0.7825, 0.2526, 0.7873], ["O", 0.5124, 0.224, 0.7385], ["Hf", 0.3774, 0.7342, 0.6914], ["N", 0.2722, 0.5346, 0.5485], ["O", 0.5705, 0.9729, 0.7131], ["N", 0.906, 0.2189, 0.8248], ["O", 0.4963, 0.5343, 0.7983], ["O", 0.9992, 0.7554, 0.7475], ["O", 0.8079, 0.9234, 0.9641], ["Hf", 0.2857, 0.652, 0.5997], ["Al", 0.5436, 0.8201, 0.5933], ["O", 0.8761, 0.051, 0.6387], ["O", 0.8694, 0.3751, 0.7617], ["N", 0.2515, 0.7046, 0.4888], ["Hf", 0.6014, 0.6812, 0.7868], ["Hf", 0.5776, 0.4406, 0.8496], ["O", 0.2752, 0.7526, 0.8958], ["O", 0.0014, 0.992, 0.5031], ["N", 0.5154, 0.577, 0.4989], ["Al", 0.5076, 0.1938, 0.7974], ["O", 0.895, 0.443, 0.8765], ["O", 0.718, 0.7405, 0.4903], ["N", 0.4986, 0.7845, 0.9446], ["O", 0.6552, 0.4632, 0.6203], ["O", 0.9828, 0.1427, 0.5619], ["O", 0.6816, 0.8529, 0.8021], ["O", 0.3504, 0.2115, 0.8051], ["Hf", 0.2441, 0.0205, 0.6813], ["O", 0.2833, 0.9354, 0.9613], ["O", 0.9887, 0.4048, 0.554], ["Al", 0.2517, 0.2476, 0.7629], ["Al", 0.3563, 0.513, 0.7734], ["Al", 0.3824, 0.2767, 0.6298], ["O", 0.2258, 0.6951, 0.6606], ["Hf", 0.1984, 0.509, 0.682], ["O", 0.6793, 0.6599, 0.657], ["O", 0.7714, 0.0096, 0.5512], ["N", 0.9855, 0.5621, 0.8067], ["N", 0.3978, 0.7593, 0.5633], ["Al", 0.3835, 0.9077, 0.535], ["O", 0.8943, 0.5913, 0.6027], ["O", 0.9765, 0.9672, 0.7872], ["O", 0.1521, 0.0987, 0.8853], ["N", 0.1072, 0.0967, 0.9765], ["O", 0.6827, 0.8898, 0.6224], ["O", 0.514, 0.1344, 0.857], ["O", 0.7205, 0.7362, 0.8924], ["Al", 0.6251, 0.0722, 0.5422], ["Hf", 0.6919, 0.282, 0.6265], ["N", 0.1259, 0.6417, 0.9831], ["N", 0.6051, 0.0948, 0.4825], ["O", 0.4145, 0.3844, 0.8634], ["Hf", 0.5587, 0.9421, 0.842], ["O", 0.9766, 0.7319, 0.6621], ["O", 0.1933, 0.7672, 0.812], ["O", 0.4239, 0.5946, 0.642], ["Al", 0.3696, 0.8586, 0.9245], ["O", 0.7063, 0.1588, 0.675], ["Al", 0.6075, 0.673, 0.9248], ["O", 0.256, 0.5287, 0.8164], ["O", 0.9651, 0.188, 0.7002], ["O", 0.638, 0.6982, 0.5738], ["Al", 0.9879, 0.721, 0.6079], ["O", 0.6853, 0.987, 0.8873], ["O", 0.0141, 0.5805, 0.4975], ["O", 0.7063, 0.5705, 0.8269], ["O", 0.3558, 0.2757, 0.5742], ["O", 0.759, 0.5315, 0.5415], ["O", 0.1344, 0.019, 0.6215], ["N", 0.0452, 0.4687, 0.7124], ["O", 0.5396, 0.4811, 0.7088], ["O", 0.5101, 0.0313, 0.7883], ["N", 0.123, 0.7394, 0.5719], ["O", 0.143, 0.3337, 0.8617], ["Al", 0.144, 0.6367, 0.524], ["Hf", 0.618, 0.1513, 0.9088], ["Hf", 0.9999, 0.3725, 0.8272], ["Al", 0.5679, 0.5426, 0.6594], ["O", 0.7051, 0.2975, 0.8981], ["O", 0.7734, 0.681, 0.7533], ["Hf", 0.0194, 0.0816, 0.8333], ["Hf", 0.8478, 0.8659, 0.905], ["O", 0.9305, 0.8598, 0.5882], ["O", 0.8935, 0.7896, 0.8388], ["O", 0.9001, 0.8425, 0.4494], ["Hf", 0.9922, 0.1825, 0.6323], ["Al", 0.8366, 0.0826, 0.6991], ["Hf", 0.2597, 0.4505, 0.8795], ["Al", 0.0698, 0.272, 0.5486], ["Hf", 0.3034, 0.0924, 0.8523], ["O", 0.3365, 0.3759, 0.7478], ["O", 0.1025, 0.2915, 0.7739], ["Hf", 0.9287, 0.5761, 0.7463], ["O", 0.2593, 0.4759, 0.9442], ["O", 0.5198, 0.2936, 0.6551], ["N", 0.8238, 0.913, 0.7102], ["Hf", 0.8449, 0.8441, 0.7774], ["N", 0.2577, 0.0037, 0.5485], ["O", 0.1171, 0.5065, 0.6254], ["O", 0.0472, 0.8772, 0.9297], ["Al", 0.4547, 0.3504, 0.7067], ["Al", 0.9736, 0.4531, 0.6099], ["N", 0.3749, 0.3757, 0.4781], ["Al", 0.1316, 0.6237, 0.8218], ["O", 0.538, 0.7535, 0.729], ["Al", 0.9973, 0.3193, 0.7313], ["Al", 0.3113, 0.3787, 0.5335], ["N", 0.8834, 0.3229, 0.6271], ["O", 0.6501, 0.1015, 0.9772]]}, "definitions": "The barrier for holes is the channel's valence edge less the insulator's, and that for electrons is the insulator's conduction edge less the channel's. By our own rule, the glass's valence edge passes over one filled level for every 20 anions, which in oxides usually puts it 0.2 to 0.7 eV under the highest, and with nitrogen can put it further. Its conduction edge passes over up to as many empty levels that are spread over fewer than ten atoms.", "run_times": ["r²SCAN and HSE06 on the channel's crystal in our DFT code (8 atoms): 227 s on 16 vCPUs (AMD EPYC).", "melt, quench and vibrations of the glass with PET-MAD, 6 runs (115 atoms): 997 to 3,422 s each on 4 vCPUs (AMD EPYC, Intel Xeon).", "r²SCAN relaxation of the glass in our DFT code, 6 runs (115 atoms): 173 to 514 s each on 16 vCPUs (AMD EPYC, Intel Xeon).", "levels of the glass in our DFT code, once with HSE06 and twice with dielectric-dependent PBE0, 6 runs (115 atoms): 279 to 672 s each on 16 vCPUs (AMD EPYC, Intel Xeon).", "melt and quench of the insulator on the channel with PET-MAD, 10 runs (242 atoms): 697 to 1,154 s each on 16 vCPUs (AMD EPYC, Intel Xeon).", "r²SCAN relaxation of the stack in our DFT code, 10 runs (242 atoms): 230 to 758 s each on 16 vCPUs (AMD EPYC, Intel Xeon)."]}